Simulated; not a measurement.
{"reaction": "TiF4(NH2Me) → TiF4 + MeNH2", "what": "Loss of NH2Me from tetrafluoro(methylamine)titanium as a neutral molecule, in the gas", "ligands": {"NH2Me": "methylamine"}, "about": "Each species is calculated as one uncharged molecule in vacuum, in its lowest form found, whatever its form in a real solid, liquid or vapour. Molecules are chosen to fill series, and some have never been made.", "series": ["Loss of NH2Me from MF4(NH2Me) as a neutral molecule, in the gas", "Loss of L from TiF4L as a neutral molecule, in the gas", "Loss of NH2Me from Ti(NH2Me)Z4 as a neutral molecule, in the gas"], "method": {"program": "The DFT code, in Gaussian basis sets, with all electrons and scalar relativity (X2C).", "structures": "Shapes, conformers and spins were searched with the learned potential OrbMol-v2. The lowest few of each spin were then relaxed in PBE0-D3(BJ), which also gave the harmonic vibrations. That used x2c-TZVPPall on C and H, and the energies' basis on other atoms.", "energies": "Single points on those structures, each with a search for lower electronic states, in x2c-TZVPPall (quadruple zeta from K on) with added diffuse functions, and with no counterpoise correction. Open shells are unrestricted, and so is a singlet where that lowers it. Each species has the spin that is lowest in ωB97M-V, which is the main method. ωB97M(2) is a double hybrid.", "CCSD(T)": "On restricted Hartree–Fock orbitals, in x2c-TZVPPall, plus MP2's change on going to x2c-QZVPPall with added diffuse functions. Hf to Hg instead have cc-pwCVTZ-PP and cc-pwCVQZ-PP, with core potentials. The valence is correlated, with any shells just under it, and the rest is frozen. It isn't extrapolated to a complete basis.", "thermal_terms": "An ideal gas at 1 bar, of rigid rotors with PBE0-D3(BJ)'s unscaled harmonic vibrations. The entropy of modes under about 100 cm⁻¹ is damped by Grimme's formula. Only one conformer counts, so entropies and free energies of floppy molecules are rough. All the methods share these terms, and the spin–orbit shift.", "charges_and_bond_orders": "Intrinsic charges and spin populations come from the DFT code's own form of intrinsic atomic orbitals, and bond orders are Wiberg–Mayer indices in similar orbitals.", "spin_orbit_coupling": "Only degenerate radicals' first-order lowering is counted, from their PBE0 orbitals, or for a free atom from the DFT code's built-in PBE atom."}, "check_against_measurements": "This reaction counts as unchecked, as the check had too few cases like it. On 25 measured binding enthalpies of neutral ligands (mostly CO on transition metals, and amines and ethers on group 13), ωB97M-V is off by a mean of 13 kJ/mol (12%), and misses the marks that were set beforehand.", "check_of_the_search": "Of 139 random reactions that were searched again, with 2.5 times the effort and other random starts, 0 of 263 species and 2 of 32 saddles came out over 4 kJ/mol lower. The largest fall in a barrier was 41 kJ/mol (13%). The reaction enthalpies moved by a mean of 0.1 kJ/mol (0.04%). That leaves out 1 whose repeat hadn't ended.", "products_less_reactants": {"enthalpy_at_298_K_kJ_per_mol": {"ωB97M-V": 85.9, "PBE0-D3(BJ)": 83.9, "r²SCAN-D4": 87.7, "ωB97M(2)": 87.9, "CCSD(T)": 94.4}, "agreement": "The 5 values agree on its sign. They span 10 kJ/mol, or 12% of ωB97M-V's.", "its_parts_kJ_per_mol": {"ωB97M-V electronic energy": 94.2, "spin–orbit shift": 0.0, "PBE0-D3(BJ) zero-point energy": -9.5, "heating to 298 K": 1.2}, "PBE0-D3(BJ)_entropy_at_298_K_J_per_mol_K": 146, "ωB97M-V_Gibbs_energy_at_1_bar_kJ_per_mol": {"298 K": 42, "500 K": 12, "700 K": -18}, "D3(BJ)_dispersion's_part_of_PBE0's_value_kJ_per_mol": 10.1}, "the_broken_bond_in_PBE0-D3(BJ)": {"ligand": "NH2Me", "distances_Å": {"Ti–N": 2.284}, "bond_order": 0.3, "relaxed_force_constant_N_per_m": 83, "ligand's_intrinsic_charge_e": 0.17, "ligand's_Bader_charge_e": 0.12, "electronic_energy_to_part_the_unrelaxed_fragments_kJ_per_mol": 127, "their_relaxation_afterwards_kJ_per_mol": {"the rest": -33, "the ligand": -1}}, "ceilings_on_the_rate": {"method": "A rough ceiling, as no path was searched: the equilibrium constant, times the rate at which the two products would rejoin if every collision of hard spheres 5 Å across did so, and at most kT/h. A barrier to rejoining, a change of spin or the need to line up makes the real rate lower, perhaps by powers of ten. It's the forward rate alone, in the high-pressure limit, so a small molecule at a reactor's pressure can be far slower, and a surface far faster. The rates aren't checked against measurements, and an error of 10 kJ/mol changes one 8-fold at 300 °C. The methods share their entropies, whose error can be tenfold too, and isn't in the spread.", "200 °C": {"log10_of_the_rate_per_s": {"ωB97M-V": 8.1, "PBE0-D3(BJ)": 8.4, "r²SCAN-D4": 7.9, "ωB97M(2)": 7.9, "CCSD(T)": 7.2}, "spread_across_methods_in_powers_of_ten": 1.2, "in_ωB97M-V": {"set_by": "the products' parting", "ΔH_kJ_per_mol": 84, "log10_of_the_prefactor_of_exp(−ΔH/RT)_per_s": 17.4}}, "300 °C": {"log10_of_the_rate_per_s": {"ωB97M-V": 9.8, "PBE0-D3(BJ)": 10.0, "r²SCAN-D4": 9.6, "ωB97M(2)": 9.6, "CCSD(T)": 9.0}, "spread_across_methods_in_powers_of_ten": 1.0, "in_ωB97M-V": {"set_by": "the products' parting", "ΔH_kJ_per_mol": 82, "log10_of_the_prefactor_of_exp(−ΔH/RT)_per_s": 17.3}}, "400 °C": {"log10_of_the_rate_per_s": {"ωB97M-V": 10.9, "PBE0-D3(BJ)": 11.1, "r²SCAN-D4": 10.8, "ωB97M(2)": 10.8, "CCSD(T)": 10.3}, "spread_across_methods_in_powers_of_ten": 0.8, "in_ωB97M-V": {"set_by": "the products' parting", "ΔH_kJ_per_mol": 81, "log10_of_the_prefactor_of_exp(−ΔH/RT)_per_s": 17.2}}}, "species": [{"species": "TiF4(NH2Me)", "name": "tetrafluoro(methylamine)titanium", "formula": "CH5F4NTi", "spin": "singlet", "starts_relaxed": {"by the learned potential": 40, "by DFT, until clearly higher": 2}, "in_PBE0-D3(BJ)": {"bonds_to_the_centre": [{"ligand": "F", "count": 4, "distances_Å": {"Ti–F": 1.768}, "bond_order": 0.83, "relaxed_force_constant_N_per_m": 393, "ligand's_intrinsic_charge_e": -0.49}, {"ligand": "NH2Me", "count": 1, "distances_Å": {"Ti–N": 2.284}, "bond_order": 0.3, "relaxed_force_constant_N_per_m": 83, "ligand's_intrinsic_charge_e": 0.17}], "angles_degrees": {"F–Ti–F": [99, 118], "F–Ti–N": [81, 82, 179]}, "centre's_charge_e": {"intrinsic": 1.76, "Bader": 2.48}, "dipole_moment_D": 5.41, "highest_filled_level_eV": -9.35, "orbital_gap_eV": 7.14, "zero_point_energy_kJ_per_mol": 203.1, "entropy_at_298_K_J_per_mol_K": 401, "strongest_harmonic_infrared_bands_[cm⁻¹,km/mol]": [[279, 43], [731, 331], [759, 523], [1020, 91], [3058, 32]], "atoms_Å": "Ti 0.000 0.000 0.000; F 0.380 -1.707 0.257; F -1.039 0.798 1.189; F -0.049 0.596 -1.664; F 1.545 0.694 0.486; C -1.983 -1.811 -1.748; N -2.015 -0.886 -0.611; H -1.320 -2.640 -1.508; H -2.971 -2.204 -1.996; H -1.580 -1.289 -2.614; H -2.393 -1.347 0.209; H -2.633 -0.107 -0.806"}}, {"species": "TiF4", "name": "titanium tetrafluoride", "formula": "F4Ti", "spin": "singlet", "starts_relaxed": {"by the learned potential": 16, "by DFT, until clearly higher": 3}, "in_PBE0-D3(BJ)": {"bonds_to_the_centre": [{"ligand": "F", "count": 4, "distances_Å": {"Ti–F": 1.741}, "bond_order": 0.9, "relaxed_force_constant_N_per_m": 475, "ligand's_intrinsic_charge_e": -0.45}], "angles_degrees": {"F–Ti–F": [109]}, "centre's_charge_e": {"intrinsic": 1.79, "Bader": 2.48}, "dipole_moment_D": 0.0, "highest_filled_level_eV": -12.5, "orbital_gap_eV": 9.49, "zero_point_energy_kJ_per_mol": 25.0, "entropy_at_298_K_J_per_mol_K": 307, "strongest_harmonic_infrared_bands_[cm⁻¹,km/mol]": [[219, 54], [805, 778]], "atoms_Å": "Ti 0.000 0.000 0.000; F 1.258 -0.965 -0.717; F 0.548 1.645 0.156; F -0.392 -0.633 1.573; F -1.415 -0.046 -1.013"}}, {"species": "MeNH2", "name": "methylamine", "formula": "CH5N", "smiles": "CN", "spin": "singlet"}], "run_times": ["search over shapes, conformers and spins, with the learned potential OrbMol-v2, 3 runs (5 to 12 atoms): 12 to 81 s each on 4 vCPUs (AMD EPYC, Intel Xeon).", "PBE0-D3(BJ) relaxations and vibrations, in the DFT code, 3 runs (5 to 12 atoms): 18 to 264 s each on 4 vCPUs (AMD EPYC).", "single points in four functionals, with PBE0's charges and bond orders, in the DFT code, 3 runs (5 to 12 atoms): 11 to 100 s each on 4 vCPUs (AMD EPYC).", "CCSD(T) in a triple-zeta basis, and MP2 in a quadruple-zeta one, in the DFT code (12 atoms): 152 s on 16 vCPUs (AMD EPYC).", "CCSD(T) in a triple-zeta basis, and MP2 in a quadruple-zeta one, in the DFT code (5 atoms): 19 s on 8 vCPUs (AMD EPYC).", "CCSD(T) in a triple-zeta basis, and MP2 in a quadruple-zeta one, in the DFT code (7 atoms): 5 s on 4 vCPUs (AMD EPYC).", "PBE0-D3(BJ) single points of the two unrelaxed fragments, in the DFT code (5 atoms): 7 s on 4 vCPUs (AMD EPYC)."]}